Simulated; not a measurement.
{"formula": "NaHf2N3", "space_group": "Cmcm", "property": "refractive index and optical absorption", "method": {"name": "r²SCAN by independent particles, moved to HSE06's gap, without excitons, local fields, phonons or spin–orbit coupling", "program": "dft", "known_error": "In our tests on 54 crystals with direct gaps over 1.2 eV, it missed the refractive index measured below the gap by 3% on average, while Abbe numbers were about a quarter too high, and absorption near the edge was often only half the measured."}, "notes": ["The onsets share the error of HSE06's gap. In our tests on 150 semiconductors to which it gave 1 to 4 eV, HSE06 missed the measured gap by 0.3 eV on average, and was up to about 1 eV too narrow in ionic ones."], "values": {"refractive_index_at_long_wavelengths": 2.49, "electronic_permittivity": 6.18, "refractive_index_at_589_nm": 2.59, "refractive_index_at_589_nm_by_polarisation": {"along a": 2.56, "along b": 2.44, "along c": 2.81}, "birefringence_at_long_wavelengths": 0.066, "birefringence_at_589_nm": 0.367, "abbe_number": null, "onset_of_direct_absorption_at_1_per_μm_eV": 1.64, "onset_above_band_gap_eV": 0.02, "onset_of_direct_absorption_at_10_per_μm_eV": 3.92, "direct_absorption_at_589_nm_per_μm": 7.1, "efficiency_of_an_ideal_solar_cell_0.5_μm_thick_by_direct_absorption_percent": 29.2}, "structure": {"cell": {"a": 11.217, "b": 6.988, "c": 4.432}, "sites": [["Na", "4c", 0, 0.133, 0.25], ["Hf", "8g", 0.1646, 0.6632, 0.25], ["N", "4c", 0, 0.7732, 0.25], ["N", "8g", 0.1915, 0.3588, 0.25]], "relaxed_in": "r²SCAN", "starting_structure": "a calculated one, made by putting other elements into a structure from the Materials Project or the Crystallography Open Database and relaxing it with the learned potential PET-OMat"}, "ground_state": {"method": "r²SCAN", "program": "dft", "energy_above_hull_meV_per_atom": 100, "magnetic_order": "none"}, "notes_on_the_results": {"notes": ["Every transition is moved up by 0.58 eV, which makes the least direct gap 1.62 eV, as in HSE06. That is also its band gap.", "The transition across r²SCAN's least direct gap, at Γ, is allowed: its Kane energy 2|p|²/m is 1.48 eV, as a mean over polarisations (0.00 along a, 4.4 along b and 0.00 along c).", "Some polarisation reaches 1 per μm at 1.62 eV, and at 3.02 eV all of them do, a spread of 1.39 eV. By axis, it is first reached at 3.02 eV along a, 1.62 eV along b and 1.80 eV along c.", "Up to 9 eV, the mean ε₂, smoothed by 0.1 eV, has peaks of 1.8 at 2.0 eV and 8.1 at 6.1 eV.", "Light of 589 nm lies above the direct gap, so the index there is the real part of a complex one, which we haven't tested and which can change fast with the wavelength. The mean index doesn't rise from 656 nm to 486, where it is 2.76 and 2.54, so it has no Abbe number.", "Sunlight (AM1.5G) offers 24.8 mA/cm² above the band gap of 1.62 eV, of which a film 500 nm thick on a mirror, with no reflection at its front, absorbs 24.0. With only the radiative loss of a perfect absorber with that gap, a film's efficiency would be 29.2%.", "The remaining notes are on the crystal's structure and ground state.", "The crystal lies 100 meV per atom above another structure of this formula, one built by analogy with a form of PrHf₂N₃, in space group P-3m1.", "At its size, the gap in r²SCAN is typically 20 to 40% too narrow, by our tests, and can be under half the real one."]}, "run_times": {"this_property": ["HSE06 single point with band energies (12 atoms, 90 k-points, bands at 6 k-points): 29 s on 16 vCPUs (AMD EPYC).", "r²SCAN single point with independent-particle optics (12 atoms, 96 k-points, 24-point k-mesh for the optics, 134 bands, k·p interpolation between the k-points): 2.7 min on 4 vCPUs (Intel Xeon).", "r²SCAN single point with independent-particle optics (12 atoms, 96 k-points, 1 k-point for the optics, 37 empty bands): 30 s on 4 vCPUs (Intel Xeon).", "Together these used 21 vCPU-minutes."]}}